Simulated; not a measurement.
{"formula": "Zn2TeSe", "space_group": "P3m1", "property": "surface energy and band edges", "of": {"face": "(1 1 -2 0)", "termination": "Zn2TeSe, with Zn2TeSe at 2.07 Å beneath it as cut"}, "method": {"name": "r²SCAN+rVV10 on a slab, with HSE06 for the band edges that are marked so", "program": "dft", "known_error": "In our tests on ten faces, ionisation energies were on average 0.4 eV off in HSE06 and 0.8 in r²SCAN, and up to 1.1 and 1.7 too low (MgO), and seven faces' affinities 0.3 and 0.4 eV off on average, and up to 0.9 and 1.2; the surface energy is untested."}, "notes": ["The cut breaks 4.1 Zn–Se (2.50 Å) and 4.1 Zn–Te (2.59 Å) bonds per nm², for the two new faces together.", "The slab is bare and stoichiometric. A learned potential (PET-OMat) chose its cut and starting positions, from which r²SCAN+rVV10 relaxed it, with its middle held. A reconstruction may have been missed.", "The remaining notes are on the crystal's structure and ground state.", "Without spin–orbit coupling, a narrow gap in r²SCAN+rVV10 of a compound of Sb, Te, Hg or Tl can be too wide as well as too narrow.", "With spin–orbit coupling a gap in r²SCAN+rVV10 is usually too narrow, so it needn't be nearer the real one than the gap without."], "caution": "The crystal's structure or ground state is in some doubt; see the notes after the results.", "values": {"surface_energy_J_per_m2": 0.37, "ionisation_energy_eV": 5.24, "electron_affinity_eV": 4.25, "ionisation_energy_hse06_eV": 5.51, "electron_affinity_hse06_eV": 4.01, "gap_at_face_eV": 1.0, "tensile_surface_stress_averaged_over_directions_N_per_m": 0.4, "outer_atoms_move_out_from_slab_middle_A": {"Zn": {"least": -0.65, "greatest": -0.45}, "Te": 0.39, "Se": -0.12}}, "structure": {"cell": {"a": 4.139, "c": 6.809}, "sites": [["Zn", "1a", 0, 0, 0], ["Zn", "1b", "1/3", "2/3", 0.4679], ["Te", "1a", 0, 0, 0.613], ["Se", "1b", "1/3", "2/3", 0.1092]], "relaxed_in": "r²SCAN+rVV10", "starting_structure": "a calculated one from the Alexandria database", "slab": {"atoms": 40, "thickness_A": 20.7, "surface_cell": {"a": 6.81, "b": 7.17, "gamma": 90.0}}}, "ground_state": {"method": "r²SCAN+rVV10", "program": "dft", "energy_above_hull_meV_per_atom": 36, "magnetic_order": "none"}, "notes_on_the_results": {"notes": ["The values leave out spin–orbit coupling, which takes the crystal's gap from 1.00 to 0.74 eV, and can move both band edges.", "The remaining notes are on the crystal's structure and ground state.", "Another structure of this formula, one from Alexandria in space group I-42d, lies 22 meV per atom below the crystal."]}, "run_times": {"this_property": ["The learned potential PET-OMat, first guess at the structure, which DFT may not use (4 atoms): 9 s on 4 vCPUs (Intel Xeon).", "The learned potential PET-OMat, screening and relaxations of candidate slabs, 3 runs (at most 128 atoms): from 32 s (1 face) to 2.1 min (12 faces) on 16 vCPUs (AMD EPYC), summing to 3.7 min.", "r²SCAN+rVV10 relaxation in a fixed cell, 4 runs (cell with vacuum): from 28 s (16 atoms, 24 k-points, 4 steps) to 74 s (40 atoms, 16 k-points, 4 steps) on 16 vCPUs (AMD EPYC), summing to 3.2 min.", "r²SCAN+rVV10 single point, 8 runs (cell with vacuum): from 15 s (16 atoms, 35 k-points) to 2.8 min (40 atoms, 56 k-points) on 16 vCPUs (AMD EPYC), summing to 7.0 min.", "r²SCAN+rVV10 single point, 5 runs: from 16 s (4 atoms, 280 k-points) to 85 s (4 atoms, 2,128 k-points) on 4 vCPUs (AMD EPYC), summing to 2.8 min.", "r²SCAN+rVV10 single point with band energies, 2 runs (cell with vacuum): 58 s (24 atoms, 35 k-points, bands at 26 k-points) and 97 s (40 atoms, 20 k-points, bands at 20 k-points) on 16 vCPUs (AMD EPYC).", "r²SCAN+rVV10 single point with band energies, 2 runs (4 atoms, bands at 1 k-point): 7 s (196 k-points) and 8 s (240 k-points) on 4 vCPUs (AMD EPYC).", "HSE06 single point (4 atoms, 196 k-points): 12 s on 16 vCPUs (AMD EPYC).", "HSE06 single point, 2 runs (cell with vacuum): 4.1 min (16 atoms, 12 k-points) and 12 min (28 atoms, 9 k-points) on 16 vCPUs (AMD EPYC).", "Together these used 8.9 vCPU-hours.", "These runs were for 3 cuts of its faces together."]}}